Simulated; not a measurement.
{"reaction": "TaF3Cl2 → TaF2Cl2 + F", "what": "Loss of F from dichlorotrifluorotantalum as a radical, in the gas", "about": "Each species is calculated as one uncharged molecule in vacuum, in its lowest form found, whatever its form in a real solid, liquid or vapour. Molecules are chosen to fill series, and some have never been made.", "series": ["Loss of X from TaCl2X3 as a radical, in the gas", "Loss of F from TaFₙCl₅₋ₙ as a radical, in the gas"], "method": {"program": "The DFT code, in Gaussian basis sets, with all electrons and scalar relativity (X2C).", "structures": "Shapes, conformers and spins were searched with the learned potential OrbMol-v2. The lowest few of each spin were then relaxed in PBE0-D3(BJ), which also gave the harmonic vibrations. That used x2c-TZVPPall on C and H, and the energies' basis on other atoms.", "energies": "Single points on those structures, each with a search for lower electronic states, in x2c-TZVPPall (quadruple zeta from K on) with added diffuse functions, and with no counterpoise correction. Open shells are unrestricted, and so is a singlet where that lowers it. Each species has the spin that is lowest in ωB97M-V, which is the main method. ωB97M(2) is a double hybrid. Its second-order term can fail badly for a partly filled d shell, above all in the first row.", "CCSD(T)": "On restricted Hartree–Fock orbitals, in x2c-TZVPPall, plus MP2's change on going to x2c-QZVPPall with added diffuse functions. Hf to Hg instead have cc-pwCVTZ-PP and cc-pwCVQZ-PP, with core potentials. The valence is correlated, with any shells just under it, and the rest is frozen. It isn't extrapolated to a complete basis.", "thermal_terms": "An ideal gas at 1 bar, of rigid rotors with PBE0-D3(BJ)'s unscaled harmonic vibrations. The entropy of modes under about 100 cm⁻¹ is damped by Grimme's formula. Only one conformer counts, so entropies and free energies of floppy molecules are rough. All the methods share these terms, and the spin–orbit shift.", "charges_and_bond_orders": "Intrinsic charges and spin populations come from the DFT code's own form of intrinsic atomic orbitals, and bond orders are Wiberg–Mayer indices in similar orbitals.", "spin_orbit_coupling": "Its shift is that of self-consistent two-component PBE0, in a triple-zeta basis with spin–orbit core potentials on heavy atoms. A light degenerate radical has its first-order lowering instead, and a free F, Cl or Br atom has its hydride's shift plus that lowering (an atom's from the DFT code's built-in PBE atom)."}, "check_against_measurements": "On 30 measured transition metals' bond enthalpies (nearly all to F, Cl or methyl, and none of them to Zr or Hf), ωB97M-V is off by a mean of 18 kJ/mol (4.8%), and passes the marks that were set beforehand. Its changes between like molecules are 23% off, and 47 of the 49 clear ones have the right sign. The other methods' mean errors are PBE0-D3(BJ) 3.7%, r²SCAN-D4 6.2%, ωB97M(2) 5.3%, CCSD(T) 3.8% on 25. CCSD(T)'s leaves out 1 case with a free Cu atom or opposed spins, withheld by a rule made after this check showed that such values can be far off.", "check_of_the_search": "Of 139 random reactions that were searched again, with 2.5 times the effort and other random starts, 0 of 263 species and 2 of 32 saddles came out over 4 kJ/mol lower. The largest fall in a barrier was 41 kJ/mol (13%). The reaction enthalpies moved by a mean of 0.1 kJ/mol (0.04%). That leaves out 1 whose repeat hadn't ended.", "products_less_reactants": {"enthalpy_at_298_K_kJ_per_mol": {"ωB97M-V": 544.2, "PBE0-D3(BJ)": 538.1, "r²SCAN-D4": 561.5, "ωB97M(2)": 551.1, "CCSD(T)": 556.1}, "agreement": "The 5 values agree on its sign. They span 23 kJ/mol, or 4% of ωB97M-V's.", "its_parts_kJ_per_mol": {"ωB97M-V electronic energy": 551.6, "spin–orbit shift": -3.9, "PBE0-D3(BJ) zero-point energy": -7.2, "heating to 298 K": 3.7}, "PBE0-D3(BJ)_entropy_at_298_K_J_per_mol_K": 146, "ωB97M-V_Gibbs_energy_at_1_bar_kJ_per_mol": {"298 K": 501, "500 K": 471, "700 K": 441}, "D3(BJ)_dispersion's_part_of_PBE0's_value_kJ_per_mol": 3.1}, "the_broken_bond_in_PBE0-D3(BJ)": {"ligand": "F", "distances_Å": {"Ta–F": 1.872}, "bond_order": 0.81, "relaxed_force_constant_N_per_m": 445, "ligand's_intrinsic_charge_e": -0.46, "ligand's_Bader_charge_e": -0.67, "electronic_energy_to_part_the_unrelaxed_fragments_kJ_per_mol": 625, "their_relaxation_afterwards_kJ_per_mol": {"the rest": -80, "the ligand": 0}}, "ceilings_on_the_rate": {"method": "A rough ceiling, as no path was searched: the equilibrium constant, times the rate at which the two products would rejoin if every collision of hard spheres 5 Å across did so, and at most kT/h. A barrier to rejoining, a change of spin or the need to line up makes the real rate lower, perhaps by powers of ten. It's the forward rate alone, in the high-pressure limit, so a small molecule at a reactor's pressure can be far slower, and a surface far faster. The rates aren't checked against measurements, and an error of 10 kJ/mol changes one 8-fold at 300 °C. The methods share their entropies, whose error can be tenfold too, and isn't in the spread.", "200 °C": {"log10_of_the_rate_per_s": {"ωB97M-V": -42.4, "PBE0-D3(BJ)": -41.8, "r²SCAN-D4": -44.3, "ωB97M(2)": -43.2, "CCSD(T)": -43.7}, "spread_across_methods_in_powers_of_ten": 2.6, "in_ωB97M-V": {"set_by": "the products' parting", "ΔH_kJ_per_mol": 545, "log10_of_the_prefactor_of_exp(−ΔH/RT)_per_s": 17.7}}, "300 °C": {"log10_of_the_rate_per_s": {"ωB97M-V": -32.0, "PBE0-D3(BJ)": -31.4, "r²SCAN-D4": -33.6, "ωB97M(2)": -32.6, "CCSD(T)": -33.1}, "spread_across_methods_in_powers_of_ten": 2.1, "in_ωB97M-V": {"set_by": "the products' parting", "ΔH_kJ_per_mol": 545, "log10_of_the_prefactor_of_exp(−ΔH/RT)_per_s": 17.7}}, "400 °C": {"log10_of_the_rate_per_s": {"ωB97M-V": -24.6, "PBE0-D3(BJ)": -24.2, "r²SCAN-D4": -26.0, "ωB97M(2)": -25.2, "CCSD(T)": -25.5}, "spread_across_methods_in_powers_of_ten": 1.8, "in_ωB97M-V": {"set_by": "the products' parting", "ΔH_kJ_per_mol": 544, "log10_of_the_prefactor_of_exp(−ΔH/RT)_per_s": 17.6}}}, "species": [{"species": "TaF3Cl2", "name": "dichlorotrifluorotantalum", "formula": "Cl2F3Ta", "spin": "singlet", "starts_relaxed": {"by the learned potential": 16, "by DFT, until clearly higher": 5}, "in_PBE0-D3(BJ)": {"bonds_to_the_centre": [{"ligand": "F", "count": 2, "distances_Å": {"Ta–F": 1.871}, "bond_order": 0.81, "relaxed_force_constant_N_per_m": 445, "ligand's_intrinsic_charge_e": -0.46}, {"ligand": "F", "count": 1, "distances_Å": {"Ta–F": 1.84}, "bond_order": 0.87, "relaxed_force_constant_N_per_m": 478, "ligand's_intrinsic_charge_e": -0.42}, {"ligand": "Cl", "count": 2, "distances_Å": {"Ta–Cl": 2.264}, "bond_order": 1.06, "relaxed_force_constant_N_per_m": 267, "ligand's_intrinsic_charge_e": -0.26}], "angles_degrees": {"Cl–Ta–Cl": [117], "Cl–Ta–F": [91, 121], "F–Ta–F": [87, 88, 175]}, "centre's_charge_e": {"intrinsic": 1.87, "Bader": 2.99}, "dipole_moment_D": 0.64, "highest_filled_level_eV": -10.24, "orbital_gap_eV": 7.31, "zero_point_energy_kJ_per_mol": 24.4, "entropy_at_298_K_J_per_mol_K": 380, "strongest_harmonic_infrared_bands_[cm⁻¹,km/mol]": [[176, 24], [405, 25], [421, 110], [659, 264], [720, 109]], "atoms_Å": "Ta 0.000 0.000 0.000; F 1.234 1.402 0.111; F 0.957 -0.841 1.327; F -1.152 -1.475 0.003; Cl 0.486 -0.320 -2.187; Cl -1.712 1.400 0.483"}}, {"species": "TaF2Cl2", "name": "dichlorodifluorotantalum", "formula": "Cl2F2Ta", "spin": "doublet", "⟨S²⟩_in_ωB97M-V": 0.752, "starts_relaxed": {"by the learned potential": 16, "by DFT, until clearly higher": 5}, "in_PBE0-D3(BJ)": {"bonds_to_the_centre": [{"ligand": "F", "count": 2, "distances_Å": {"Ta–F": 1.854}, "bond_order": 0.87, "relaxed_force_constant_N_per_m": 471, "ligand's_intrinsic_charge_e": -0.45}, {"ligand": "Cl", "count": 2, "distances_Å": {"Ta–Cl": 2.273}, "bond_order": 1.04, "relaxed_force_constant_N_per_m": 274, "ligand's_intrinsic_charge_e": -0.31}], "angles_degrees": {"Cl–Ta–Cl": [129], "Cl–Ta–F": [99], "F–Ta–F": [135]}, "centre's_charge_e": {"intrinsic": 1.53, "Bader": 2.47}, "centre's_intrinsic_spin_population": 0.93, "dipole_moment_D": 0.25, "highest_filled_level_eV": -6.21, "orbital_gap_eV": 3.73, "zero_point_energy_kJ_per_mol": 17.2, "entropy_at_298_K_J_per_mol_K": 368, "strongest_harmonic_infrared_bands_[cm⁻¹,km/mol]": [[123, 4], [150, 21], [400, 140], [680, 172], [692, 44]], "atoms_Å": "Ta 0.000 0.000 0.000; F 0.381 -1.748 0.487; F -0.049 0.945 -1.594; Cl 1.752 1.050 0.997; Cl -2.209 0.059 0.534"}}, {"species": "F", "name": "fluorine atom", "formula": "F", "smiles": "[F]", "spin": "doublet", "⟨S²⟩_in_ωB97M-V": 0.752}], "run_times": ["search over shapes, conformers and spins, with the learned potential OrbMol-v2, 2 runs (5 to 6 atoms): 24 to 30 s each on 4 vCPUs (AMD EPYC).", "PBE0-D3(BJ) relaxations and vibrations, in the DFT code, 3 runs (1 to 6 atoms): 4 to 1,637 s each on 4 vCPUs (AMD EPYC).", "single points in four functionals, with PBE0's charges and bond orders, in the DFT code, 3 runs (1 to 6 atoms): 3 to 141 s each on 4 vCPUs (AMD EPYC).", "PBE0 single points without and with spin–orbit coupling, in the DFT code, 3 runs (2 to 6 atoms): 3 to 53 s each on 4 vCPUs (AMD EPYC).", "CCSD(T) in a triple-zeta basis, and MP2 in a quadruple-zeta one, in the DFT code, 2 runs (5 to 6 atoms): 64 to 205 s each on 16 vCPUs (AMD EPYC).", "CCSD(T) in a triple-zeta basis, and MP2 in a quadruple-zeta one, in the DFT code (1 atoms): 4 s on 4 vCPUs (AMD EPYC).", "PBE0-D3(BJ) single points of the two unrelaxed fragments, in the DFT code (5 atoms): 24 s on 4 vCPUs (AMD EPYC)."]}